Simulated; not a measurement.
{"material": "amorphous Zr₆₇Al₃₃ oxynitride with 49% N", "nominal_atomic_percent": {"Al": 13.34, "N": 29.19, "O": 30.38, "Zr": 27.08}, "how_its_cells_were_made": "The learned potential PET-MAD-S 1.6 cooled 6 melts of about 100 atoms (starting temperature 3800 to 4100 K) at 84 to 270 K/ps, with its pressure corrected to DFT's, to 45% of their starting temperature, and then to 300 K in a few ps. VASP, in r²SCAN+rVV10 without spin, then relaxed each glass's atoms and volume at 0 K. Springs kept the hot anions from pairing. So fast a quench leaves more disorder than a real glass has, and the composition may really crystallise or unmix.", "cell": "Number 2 of 6. One cell's values scatter about the glass's.", "atoms_in_the_cell": {"Al": 13, "N": 29, "O": 30, "Zr": 27}, "structure": {"method": "A learned potential's quench, last relaxed in r²SCAN+rVV10 by our DFT code.", "cubic_cell_side_angstrom": 10.812, "positions_angstrom": {"Al": [[1.37, 10.26, 2.46], [4.34, 10.58, 7.05], [9.11, 0.57, 2.39], [0.8, 3.48, 5.88], [10.69, 0.08, 10.63], [6.03, 3.47, 9.56], [0.22, 1.94, 8.47], [9.9, 5.68, 1.71], [0.7, 4.64, 9.65], [2.01, 2.54, 10.71], [8.58, 8.35, 2.07], [1.68, 2.4, 3.05], [1.73, 4.76, 1.74]], "N": [[2.67, 3.95, 3.18], [5.51, 9.04, 3.65], [8.03, 6.19, 6.72], [6.01, 4.09, 0.57], [7.58, 4.47, 9.18], [8.54, 4.7, 1.04], [8.03, 1.87, 1.6], [3.61, 1.8, 0.62], [10.22, 3.41, 9.28], [5.42, 3.55, 3.38], [7.18, 1.19, 6.28], [4.86, 4.43, 8.54], [2.47, 9.7, 1.06], [7.85, 3.33, 4.62], [2.28, 3.82, 9.35], [5.32, 6.65, 5.33], [2.41, 0.7, 3.43], [7.26, 9.65, 9.34], [2.45, 6.89, 4.97], [1.26, 1.05, 9.81], [0.29, 6.1, 8.58], [8.95, 0.28, 4.22], [3.96, 1.5, 6.52], [10.09, 7.49, 1.54], [2.27, 4.51, 6.15], [9.98, 4.11, 6.29], [6.84, 1.79, 9.56], [4.9, 7.01, 10.69], [5.22, 10.09, 0.63]], "O": [[10.66, 9.31, 9.89], [0.39, 9.23, 3.56], [8.75, 6.92, 9.53], [3.2, 6.74, 7.84], [8.18, 8.45, 3.9], [6.1, 7.35, 8.27], [0.43, 10.48, 6.08], [2.16, 7.25, 10.48], [10.53, 5.41, 3.38], [0.42, 5.27, 0.52], [7.2, 7.4, 1.48], [9.16, 0.84, 10.11], [4.1, 10.06, 8.73], [4.52, 6.4, 2.76], [3.21, 4.94, 0.73], [5.65, 0.76, 3.87], [9.63, 1.36, 7.5], [3.06, 8.79, 3.23], [5.59, 9.57, 6.33], [10.76, 0.28, 1.64], [0.62, 2.34, 4.54], [3.02, 9.8, 6.1], [7.72, 5.64, 3.47], [8.44, 9.48, 6.67], [1.33, 2.2, 7.06], [1.92, 6.48, 2.21], [8.31, 10.0, 1.57], [10.5, 7.25, 5.45], [1.12, 2.98, 1.41], [4.9, 4.07, 6.01]], "Zr": [[3.36, 3.3, 7.47], [5.4, 8.8, 9.74], [5.83, 2.44, 5.12], [4.35, 3.49, 1.63], [2.03, 0.71, 5.56], [7.89, 0.56, 8.15], [0.11, 7.47, 10.38], [7.07, 0.28, 0.3], [4.01, 8.31, 5.07], [6.29, 7.1, 3.41], [9.26, 5.06, 8.13], [7.09, 5.85, 0.02], [3.58, 5.73, 9.62], [3.12, 0.07, 10.42], [3.75, 5.11, 4.5], [8.59, 2.97, 10.51], [7.35, 3.68, 2.57], [0.86, 7.26, 3.67], [4.29, 10.45, 2.61], [9.91, 9.41, 5.18], [3.36, 7.58, 1.34], [1.58, 6.35, 6.82], [9.03, 5.43, 5.0], [7.96, 8.05, 8.06], [6.89, 10.16, 4.82], [9.02, 1.96, 5.52], [5.97, 5.7, 7.02]]}}, "density": {"method": "The volume that VASP's r²SCAN+rVV10 gave after the learned potential's quench.", "known_error": "It was 4% from the measured density (root mean square) in 45 oxide glasses and dense films.", "g_per_cm3": 4.86}, "thermal_conductivity": {"method": "Calculated by the harmonic theory of Allen and Feldman, in r²SCAN+rVV10 without spin, by our plane-wave PAW DFT code. That relaxed the cell's atoms again at its volume, to 0.003 eV/Å, and found its force constants by perturbation theory, at 500 eV and Γ. They were interpolated to 4×4×4 wavevectors, with the long-ranged forces of the Born charges. A mode's diffusivity sums its couplings to the others by the heat flux, and we gave that sum's delta function a Gaussian's standard deviation of 1.3 meV, which is four spacings of the lower half of the modes. The modes have Bose–Einstein statistics, and the structure is frozen at every temperature. Anharmonicity, the long free paths of sound waves, any electrons' heat and a film's interfaces are left out.", "known_error": "It usually reads low, and it failed its check on films. For about 55 bulk oxide glasses at room temperature, it gave a median 0.8 of the measured value, and 0.65 to 1.1 for eight in ten. About a quarter of those were measured as diffusivities, which we multiplied by our own heat capacities. For 19 oxide and nitride films the median was 0.8 too, but that range was 0.5 to 1.6, and it predicted the changes between one laboratory's films no better than assuming none. In–Zn and In–Ga–Zn oxides read 0.45 to 0.75, and no oxide of Hf or Zr could be checked. Other temperatures are nearly unchecked, and the cold values can be much lower still, as Si₃N₄'s was at 100 K.", "at_300_k_w_per_m_k": 0.976, "along_x_y_and_z_at_300_k_w_per_m_k": [0.964, 1.02, 0.951], "by_temperature_w_per_m_k": {"100 K": 0.451, "150 K": 0.649, "200 K": 0.795, "250 K": 0.9, "300 K": 0.976, "400 K": 1.07, "500 K": 1.13, "600 K": 1.16}}, "dielectric_response": {"method": "Perturbation theory in r²SCAN+rVV10 by our DFT code, on a shifted 2×2×2 mesh, with the ions' part from the harmonic modes at Γ. One soft mode can dominate that part in a cell.", "known_error": "These weren't themselves checked against measurements. In 356 oxide cells both constants were a median 2% above those of a method in VASP, whose static constant erred by about 25% against measured oxides. That one was 1.6 to 1.8 times too high for five of nine films with much La or Zr, and only 0.4 to 0.6 of the four highest measured constants, those of Nb₂O₅, SrTa₂O₆, LaLuO₃ and a bismuth borate.", "electronic_dielectric_constant": 5.54, "static_dielectric_constant": 23.3, "mean_born_charges_e": {"Al": 2.91, "N": -3.14, "O": -2.56, "Zr": 4.82}}, "notes_on_the_results": {"remarks": ["2 of the 6 melts showed Bragg peaks at first, and ended amorphous only when cooled again, faster."]}, "run_times": ["r²SCAN+rVV10 relaxation, perturbation theory with a field and Allen–Feldman sums in our DFT code (99 atoms): 487 s on 16 vCPUs (AMD EPYC)."]}